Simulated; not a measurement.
{"formula": "CsRbAuBr", "space_group": "R3m", "property": "spin–orbit splittings at the band edges", "method": {"name": "r²SCAN with spin–orbit coupling", "program": "dft", "known_error": "In our tests on 11 semiconductors with no atom heavier than tellurium, r²SCAN's split-off energies were typically 5% under the measured ones (in Carrier and Wei, arXiv:cond-mat/0403409), while its gaps are usually too narrow, and its spin splittings have had only one test against measurement (Sakano et al., arXiv:1205.3005)."}, "notes": ["The bands, and so the gap, were made self-consistent with spin–orbit coupling, with no atom moved.", "Coordinates of k are in the reciprocal axes of the conventional cell.", "The remaining notes are on the crystal's structure and ground state.", "In our tests on compounds of Rh, Ir, Pd, Pt or Au with oxygen or a halogen, the gap in r²SCAN+rVV10 was typically 30 to 50% narrower than HSE06's, which may itself be too wide."], "structure": {"cell": {"a": 4.928, "c": 24.638}, "sites": [["Cs", "3a", 0, 0, 0], ["Rb", "3a", 0, 0, 0.4994], ["Au", "3a", 0, 0, 0.2463], ["Br", "3a", 0, 0, 0.7554]], "relaxed_in": "r²SCAN+rVV10", "starting_structure": "a calculated one from the Alexandria database"}, "values": {"r²SCAN_gap_without_the_coupling_eV": 3.23, "r²SCAN_gap_with_the_coupling_eV": 3.18, "valence_top_at": "near k = (0.3, 0.34, 1.08)", "conduction_bottom_at": "zone-boundary point k = (0, 0, 1.5)", "valence_spin_splitting_meV": 29, "conduction_spin_splitting_meV": 0, "conduction_spin_splitting_coefficient_α_eV_Å": "under 0.05"}, "ground_state": {"method": "r²SCAN+rVV10", "program": "dft", "energy_above_hull_meV_per_atom": 74, "magnetic_order": "none"}, "notes_on_the_results": {"notes": ["Without the coupling, neither edge is a threefold level that lies clear of the other bands, so no split-off energy is given.", "Spins at the valence edge: the band's two branches lie 29 meV apart. The edge is a valley away from the k-points at which time reversal makes them meet, so it has no linear coefficient. Of such points the band comes nearest to the edge at the zone-boundary point k = (0.5, 0, 0.5), 45 meV lower, near which its branches part by 2αk, with α of 0.10 eV Å roughly along [2 1 0], 0.07 along [0 1 0], and next to nothing at right angles to both.", "Spins at the conduction edge: the band's two branches lie within 1 meV of each other. Near the zone-boundary point k = (0, 0, 1.5) they have no splitting that is linear in k, or one with a coefficient under 0.05 eV Å."]}, "run_times": {"this_property": ["r²SCAN single point, 2 runs (4 atoms): 5 s (64 k-points) and 12 s (256 k-points) on 4 vCPUs (Intel Xeon).", "r²SCAN single point with band energies, 2 runs (4 atoms, 64 k-points): 10 s (bands at 38 k-points) and 11 s (bands at 57 k-points) on 4 vCPUs (Intel Xeon).", "r²SCAN+SOC single point with band energies (4 atoms, 64 k-points, with a search for the band edges over many further k-points): 11 s on 16 vCPUs (Intel Xeon).", "Together these used 5.5 vCPU-minutes."]}}